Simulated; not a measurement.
{"formula": "Zr4MnFe3", "space_group": "P4/mmm", "property": "optical response and colour of a metal", "method": {"name": "r²SCAN", "program": "dft", "known_error": "In our tests on 21 metals, its reflectance near 633 nm missed the measured one by 4 percentage points in the median, but by 19 to 28 in copper, TiN and AuAl₂, and in an earlier test by 38 in VN."}, "notes": ["The spectrum is that of independent particles, without local fields or spin–orbit coupling. The free electrons' damping isn't calculated, but taken as 0.1 eV. The transitions between bands are smeared by 0.1 eV, and their lifetimes, which would smooth peaks and dips, are left out.", "A reflectance is a flat surface's at normal incidence, and the colour is that of its mirror reflection in daylight. They and ε are means over polarisations. The film is free-standing and has that mean ε, and the sunlight is AM1.5G. The sphere is far smaller than the wavelength, and a value for a range is a mean over photon energy.", "These are the figures of the magnetic order that is given, and can change much with that order. The plasma energy and colour can be far off if the moments are false.", "The lowest plasmon is taken as the first energy at which ε₁ rises through zero with an ε₂ under 2, or under 5 if that zero is sharp. The strongest peak of energy loss can lie far higher. Over 8 eV ε₁ often grazes zero, so the plasmon can be many eV wide, and another zero could have counted. Its energy hasn't been tested against measurement.", "The remaining notes are on the crystal's structure and ground state.", "r²SCAN puts the magnetic metals Cr, Fe and Co too low in energy beside many of their compounds, so one that has been made can seem unstable, most of all where that element is among its competing phases.", "r²SCAN can give a metal moments that are too large, or that the real one lacks, and can choose the wrong order."], "structure": {"cell": {"a": 3.231, "c": 13.125}, "sites": [["Zr", "2g", 0, 0, 0.1371], ["Zr", "2g", 0, 0, 0.3785], ["Mn", "1c", 0.5, 0.5, 0], ["Fe", "1d", 0.5, 0.5, 0.5], ["Fe", "2h", 0.5, 0.5, 0.2527]], "relaxed_in": "r²SCAN", "starting_structure": "a guess, made by putting other elements into a known structure and scaling its cell"}, "values": {"unscreened_plasma_energy_of_free_electrons_eV": 4.9, "least_unscreened_plasma_energy_over_polarisations_eV": 4.2, "polarisation_of_plasmon_and_onset": "across c", "lowest_plasmon_eV": 17.14, "interband_onset_eV": null, "reflectance_percent": {"450 nm": 48, "550 nm": 49, "633 nm": 48, "650 nm": 49}, "permittivity_at_633_nm": {"ε1": 1.7, "ε2": 16}, "interband_ε2": {"0.5 eV": 54, "0.75 eV": 26, "1 eV": 22, "1.25 eV": 21, "1.5 eV": 19, "2 eV": 15, "3 eV": 16, "5 eV": 11}, "colour_CIELAB": {"L*": 75, "a*": -1, "b*": 0, "C*": 1}, "sunlight_absorbed_by_an_opaque_piece_percent": 43, "daylight_through_a_10_nm_film_percent": 26, "width_of_hyperbolic_range_eV": 0.0, "absorption_of_a_small_sphere_in_water_um2_per_um3": {"400 to 700 nm": 14, "700 to 1350 nm": 6.6}, "mean_interband_ε2_from_800_to_2500_nm": 25}, "ground_state": {"method": "r²SCAN", "program": "dft", "energy_above_hull_meV_per_atom": 120, "magnetic_order": "ferrimagnetic"}, "notes_on_the_results": {"notes": ["The free electrons' plasma energy is 4.90 eV (5.2 across c and 4.2 along c). The plasmon is given for light polarised across c, where the crystal conducts best. That polarisation's ε₁ first rises through zero at 1.81 eV, but with an ε₂ of 17 that is too damped to count as a plasmon. The lowest zero that is sharp, or has little loss, is the plasmon at 17.14 eV.", "For light polarised across c, the ε₂ of the transitions between bands is already over 1 at 0.3 eV, the lowest energy that is looked at, so no onset is given. A clear window, in which it stays under 1 just above the plasmon, is looked for only where the plasmon lies under 5 eV.", "At 633 nm, by axis, ε is 3.0 + 16i across c and −0.87 + 15i along c. Depending on the polarisation, it reflects 47% across c and 50% along c, a contrast of 4 points by the unrounded values.", "The absorption of a small sphere of it in water has no strong, clear peak between 0.5 and 5 eV, but rises to 48 μm² per μm³ by 5 eV. The sphere's plasmon needs ε₁ near −3.5 and a small ε₂.", "From 3.30 eV to 3.58 eV, ε₁ is negative for one polarisation and positive for another, and that is the widest of several such stretches. But to count as hyperbolic it has to be larger in size than ε₂ in both, and no such range is 0.05 eV wide. Within that stretch it comes nearest at 3.52 eV, where ε is 0.45 + 14i across c and −0.44 + 14i along c."]}, "run_times": {"this_property": ["r²SCAN single point with independent-particle optics (8 atoms, 768 k-points, 192-point k-mesh for the optics, 143 bands, k·p interpolation between the k-points, spin-polarised): 2.7 min on 4 vCPUs (AMD EPYC)."]}}